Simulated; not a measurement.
{"formula": "SmOCl", "space_group": "P4/nmm", "property": "large polarons", "method": {"name": "r²SCAN, by Fröhlich's model and Feynman's solution of it, from the band masses, the Born charges and the vibrations at Γ", "program": "our DFT code", "known_error": "In our tests on six simple semiconductors and halides, the electrons' coupling lay within 20% of the value that follows from measurements in five (listed by Devreese, arXiv:cond-mat/0004497) and was half of it in CuCl (whose measured phonon we took from memory), and holes, edges of d or f bands and compounds of Pb, Bi or Po weren't tested; none of those tests used our PAW files with 4f in the core."}, "notes": ["With 4f held in the core, the band edges are those of the other electrons, and the real crystal may have a 4f level between them.", "Masses are in electron masses, at the polar phonons' energy from each band edge, and α is the Fröhlich coupling. The model leaves out short-range forces, which can trap a carrier whatever its α.", "Here k is in the reciprocal vectors of the cell that is given.", "The remaining notes are on the crystal's structure and ground state.", "Sm is calculated as trivalent, with its 4f electrons held in the core, so their moment and levels are left out. Its PAW file is pslibrary's, regenerated with an added f projector that was set by agreement with VASP.", "Sm's empty 4f level may really lie below the conduction band, and narrow the gap.", "The gap in r²SCAN is usually too narrow, unless a real 4f level lies inside it."], "caution": "The crystal's structure or ground state is in some doubt; see the notes after the results.", "values": {"electron_frohlich_coupling": 2.29, "electron_polaron_binding_meV": 103, "electron_polaron_mass_m_e": 0.81, "hole_frohlich_coupling": null, "hole_polaron_binding_meV": null, "hole_polaron_mass_m_e": null, "mean_longitudinal_polar_phonon_meV": 43}, "structure": {"origin_choice": 2, "cell": {"a": 3.985, "c": 6.743}, "sites": [["Sm", "2c", 0.25, 0.25, 0.1719], ["O", "2a", 0.75, 0.25, 0], ["Cl", "2c", 0.25, 0.25, 0.6285]], "relaxed_in": "r²SCAN", "starting_structure": "a measured one from the Crystallography Open Database"}, "ground_state": {"method": "r²SCAN", "program": "our DFT code", "energy_above_hull_meV_per_atom": 0, "magnetic_order_without_4f_moments": "none"}, "notes_on_the_results": {"notes": ["ε∞ is 4.06 and ε₀ is 14.1, and 1/ε∞ − 1/ε₀, as a mean over directions, is 0.174. The longitudinal polar modes that screen most lie between 18 and 69 meV. One mean stands for them only roughly.", "Electrons, at Γ: the conductivity mass is 0.51, and α uses ⟨√m⟩² = 0.52. Summed over the polar modes, α is 2.29, and with a mean phonon of 43 meV the length √(ħ/2mω) is 13.0 Å. The polaron is bound by 103 meV, and its mass is 0.81.", "Holes, at Γ: the conductivity mass is 1.4, and α uses ⟨√m⟩² = 2.2, over 2 bands. Summed over the polar modes, α is 4.70, and with a mean phonon of 43 meV the length √(ħ/2mω) is 6.4 Å. The polaron is bound by 219 meV, and its mass is 6.8. With the band's anisotropy, the coupling is taken to add to the polaron's mass as α = 5.41 would in a round band. The bands' mixing, which is left out, would make the polaron heavier. By direction and band, the masses run from about 0.43 to 26 or more, so one mass stands for them only roughly. None of these numbers for the holes counts as a value, since in r²SCAN another valley at a point near k = (0.21, 0, 0.5), or a flat stretch of the band, lies within 0.05 eV of their edge, and the model leaves that out.", "The remaining notes are on the crystal's structure and ground state.", "Only estimates put some other structures of this formula higher, so one may still be lower. They rest partly on a stored DFT result in VASP's r²SCAN, shifted by a fit to the scale of our DFT code's r²SCAN, and partly on a structure that a learned potential relaxed, and DFT didn't."]}, "run_times": {"this_property": ["Our DFT code, r²SCAN DFPT Γ-point phonons, permittivity and Born charges with their ground state (6 atoms, 96 k-points, 384-point k-mesh for the field's response in a reduced basis, 864-point k-mesh for the sum of the electric susceptibility): 60 s on 4 vCPUs (AMD EPYC 9R45).", "Our DFT code, r²SCAN single point with band energies, 4 runs (6 atoms, 96 k-points): from 6 s (bands at 17 k-points) to 9 s (bands at 49 k-points) on 4 vCPUs (Intel Xeon), summing to 29 s.", "Together these used 5.9 vCPU-minutes."]}}